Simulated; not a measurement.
{"formula": "Hf2Ir3Pt3", "space_group": "Pmmm", "property": "Mössbauer parameters", "of": {"nucleus": "193Ir"}, "method": {"name": "r²SCAN", "program": "dft", "known_error": "These runs use's own PAW data, which differ from the ground state's."}, "notes": ["Spin–orbit coupling is left out, which can move the gradients at and beside Hf, Ir and Pt. In our tests it moved some heavy elements' by next to nothing, and Bi's in Bi₂Se₃ by over half."], "values": {"sites": {"Ir1": {"isomer_shift_mm_per_s": 0.24, "quadrupole_splitting_mm_per_s": 0.9, "Vzz_1e21_V_per_m2": 5.62, "asymmetry": 0.46, "Vzz_axis": "along c"}, "Ir2": {"isomer_shift_mm_per_s": -0.04, "quadrupole_splitting_mm_per_s": -0.74, "Vzz_1e21_V_per_m2": -4.78, "asymmetry": 0.21, "Vzz_axis": "along b"}, "Ir3": {"isomer_shift_mm_per_s": 0.19, "quadrupole_splitting_mm_per_s": 0.57, "Vzz_1e21_V_per_m2": 3.64, "asymmetry": 0.22, "Vzz_axis": "along c"}}, "mean_isomer_shift_mm_per_s": 0.13}, "structure": {"cell": {"a": 3.967, "b": 4.016, "c": 7.845}, "sites": [["Hf", "2q", 0, 0, 0.2465], ["Ir", "1b", 0.5, 0, 0], ["Ir", "1d", 0.5, 0, 0.5], ["Ir", "1e", 0, 0.5, 0], ["Pt", "1g", 0, 0.5, 0.5], ["Pt", "2t", 0.5, 0.5, 0.2482]], "relaxed_in": "r²SCAN", "starting_structure": "a calculated one from the Alexandria database"}, "ground_state": {"method": "r²SCAN", "program": "dft", "energy_above_hull_meV_per_atom": 17, "magnetic_order": "none"}, "notes_on_the_results": {"notes": ["The parameters are for atoms at rest. Velocities are for the γ ray of 73 keV. The splitting has the sign of eQVzz, for the ground level's tabulated quadrupole moment Q of +751 mb (Stone, IAEA, INDC(NDS)-0833, 2021). A site's number counts its element's sites in the structure's order.", "By Löwdin's projections in the DFT code, Ir1's d orbitals hold 7.97 electrons, and dxy + dx²−y² − (dxz + dyz)/2 − dz² is −0.05, with z along the axis of Vzz; Ir2's d orbitals hold 8.03 electrons, and dxy + dx²−y² − (dxz + dyz)/2 − dz² is +0.08, with z along the axis of Vzz; Ir3's d orbitals hold 7.96 electrons, and dxy + dx²−y² − (dxz + dyz)/2 − dz² is −0.07, with z along the axis of Vzz. These counts move charge from anions to cations, so they compare only between sites with like neighbours, and to about 0.03 electron. A positive imbalance makes Vzz more positive, but uneven p orbitals, which aren't counted, often outweigh it.", "The isomer shift is against Ir metal, from the density at the nucleus by a straight line that is fitted to the measured shifts of 7 sites. So few sites make the known error itself unsure, and five of them are complex ions, which we calculated in salts of our own choice."]}, "run_times": {"this_property": ["r²SCAN single point with electric field gradients (8 atoms, 3,150 k-points): 3.5 min on 4 vCPUs (Intel Xeon).", "r²SCAN single point with electric field gradients on a coarser k-mesh as a check (8 atoms, 1,452 k-points): 94 s on 4 vCPUs (Intel Xeon).", "r²SCAN single point (8 atoms, 700 k-points): 36 s on 4 vCPUs (AMD EPYC).", "Together these used 23 vCPU-minutes."]}}